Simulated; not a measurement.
{"formula": "NiHfF6", "space_group": "R-3", "property": "altermagnetism and spin splitting", "method": {"name": "r²SCAN+U (U = 2.4 eV on Ni)", "program": "dft", "known_error": "Its classing of a given order agreed with a second analysis for all 137 antiferromagnets in our tests, so it is as sure as the calculated order and structure."}, "notes": ["The values leave out spin–orbit coupling.", "The remaining notes are on the crystal's structure and ground state.", "In our tests on five chlorides and bromides, the gap in r²SCAN with a U was up to 1.5 eV too narrow. We have tested no fluoride, whose gap may be several eV too narrow.", "r²SCAN+U can choose the wrong magnetic order, or give one to a crystal that really has none."], "structure": {"cell": {"a": 5.307, "c": 13.925}, "sites": [["Ni", "3a", 0, 0, 0], ["Hf", "3b", 0, 0, 0.5], ["F", "18f", -0.0011, 0.3951, 0.2498]], "relaxed_in": "r²SCAN+U (U = 2.4 eV on Ni)", "starting_structure": "a calculated one, made by putting other elements into a structure from the Materials Project or the Crystallography Open Database and relaxing it with the learned potential PET-OMat"}, "values": {"is_altermagnet": false, "largest_spin_moment_within_a_sphere_μB": 1.77}, "ground_state": {"method": "r²SCAN+U", "program": "dft", "energy_above_hull_meV_per_atom": 13, "magnetic_order": "antiferromagnetic"}, "notes_on_the_results": {"notes": ["In the calculated order, spins are opposed in 2/3 of the Ni–Ni pairs at 5.31 Å and in 1/3 at 5.56 Å. The real crystal's pattern can be another.", "It isn't an altermagnet, since a translation takes one spin's atoms to the other's, which makes the two spins' bands the same at every k-point. None of the orders that were searched is one."]}}